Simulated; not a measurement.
{"material": "amorphous C₉₁H₉ at 3.464 g/cm³", "nominal_atomic_percent": {"C": 91.0, "H": 9.0}, "how_its_cells_were_made": "Learned potentials (NEPs) cooled 6 melts of about 110 atoms (starting temperature 4000 K) at 35 to 140 K/ps, at the stated density. Of several coolings of each, the amorphous one of lowest energy was annealed by the learned potential PET-MAD. The amorphous ones were 6 from NEP89. VASP, in r²SCAN+rVV10 without spin, then relaxed each glass's atoms at 0 K. Springs hindered gas molecules from forming while it was hot. The density is an input. So fast a quench leaves far more dangling bonds than a real film has, and the composition may really crystallise or unmix.", "cell": "Number 1 of 6. One cell's values scatter about the glass's.", "atoms_in_the_cell": {"C": 98, "H": 10}, "structure": {"method": "A learned potential's quench, last relaxed in r²SCAN+rVV10 by our DFT code.", "cubic_cell_side_angstrom": 8.287, "positions_angstrom": {"C": [[6.06, 6.23, 0.04], [0.07, 6.27, 6.99], [7.07, 1.86, 3.58], [5.33, 1.86, 0.31], [6.99, 5.28, 4.83], [0.44, 1.52, 1.91], [2.18, 0.2, 6.92], [0.26, 1.88, 3.36], [3.35, 0.89, 6.46], [0.7, 3.31, 3.62], [7.01, 0.11, 7.7], [6.27, 2.46, 2.5], [2.95, 4.42, 6.43], [3.1, 1.15, 2.96], [7.24, 5.65, 0.69], [0.08, 5.58, 2.73], [2.16, 3.46, 3.35], [5.02, 6.8, 2.17], [2.26, 4.63, 2.32], [5.68, 8.05, 5.13], [0.5, 5.58, 8.22], [3.42, 0.62, 5.08], [1.55, 2.38, 1.42], [1.13, 2.84, 6.05], [5.95, 6.06, 2.77], [2.59, 3.13, 5.83], [0.18, 7.23, 4.81], [5.26, 2.25, 5.06], [4.57, 1.17, 3.14], [0.99, 5.22, 4.96], [6.32, 7.78, 6.51], [6.75, 4.18, 6.6], [2.78, 4.14, 7.9], [5.67, 1.82, 7.35], [3.63, 4.45, 1.77], [2.04, 0.51, 0.04], [2.98, 2.93, 4.45], [7.81, 2.44, 7.94], [4.9, 2.55, 6.41], [0.86, 0.42, 6.59], [3.95, 7.49, 0.18], [3.61, 5.01, 0.44], [1.22, 3.87, 1.45], [2.64, 2.4, 2.35], [6.47, 0.01, 0.88], [4.57, 4.61, 4.48], [1.45, 6.08, 2.2], [7.21, 3.42, 1.83], [4.33, 4.78, 5.97], [7.18, 8.12, 5.3], [0.98, 7.85, 0.45], [4.94, 6.74, 4.9], [2.69, 7.59, 4.85], [1.52, 7.58, 2.65], [4.49, 3.17, 4.19], [2.36, 7.13, 6.25], [7.4, 7.72, 1.94], [3.82, 7.16, 2.8], [8.2, 5.86, 4.18], [1.21, 4.22, 8.27], [1.52, 6.44, 0.65], [1.81, 2.02, 0.03], [3.27, 0.36, 0.83], [7.26, 6.22, 2.05], [4.63, 6.18, 6.3], [7.27, 3.78, 5.26], [0.48, 8.27, 1.77], [3.1, 2.64, 8.0], [3.47, 2.29, 6.66], [1.15, 1.1, 4.31], [3.03, 6.3, 0.2], [0.08, 4.08, 2.47], [7.04, 1.47, 7.14], [7.09, 3.65, 7.86], [3.52, 6.75, 7.12], [6.32, 1.49, 1.27], [4.83, 0.88, 4.61], [2.6, 1.48, 4.28], [0.85, 2.89, 7.54], [7.41, 1.36, 5.71], [1.01, 6.4, 5.92], [4.87, 2.61, 2.88], [5.97, 6.4, 6.9], [5.31, 7.24, 0.8], [7.65, 2.12, 1.08], [4.0, 2.04, 0.69], [5.26, 3.94, 6.69], [3.89, 2.96, 1.84], [3.72, 6.94, 4.11], [0.59, 1.45, 5.66], [6.86, 4.26, 0.73], [7.06, 5.62, 6.35], [0.07, 7.82, 7.51], [0.46, 3.78, 5.09], [1.33, 7.91, 4.11], [5.69, 5.62, 4.19], [6.72, 2.4, 4.87], [2.87, 8.16, 2.26]], "H": [[4.38, 4.9, 2.36], [5.05, 4.02, 7.73], [3.7, 5.04, 4.01], [6.75, 0.85, 3.64], [7.01, 8.04, 2.88], [5.09, 0.54, 2.47], [4.19, 0.45, 6.95], [2.31, 5.19, 6.18], [1.91, 5.24, 4.41], [4.66, 5.14, 0.16]]}}, "density": {"method": "It's an input.", "g_per_cm3": 3.46}, "pressure": {"method": "The static pressure at that density, in r²SCAN+rVV10 by our DFT code.", "known_error": "It was within 1.5 GPa of VASP's in 19 films. It depends on the quench, and isn't a prediction of a deposited film's stress.", "caution": "Some of these results are doubtful; see the notes after them.", "gpa": 48.5, "notes_on_the_results": {"caution": ["At this density the quenched network is strongly compressed, so the values below aren't those of a film that is free of stress."]}}, "thermal_conductivity": {"method": "Calculated by the harmonic theory of Allen and Feldman, in r²SCAN+rVV10 without spin, by our plane-wave PAW DFT code. That relaxed the cell's atoms again at its volume, to 0.003 eV/Å, and found its force constants by perturbation theory, at 500 eV and the k-point (¼, ¼, ¼). They were interpolated to 4×4×4 wavevectors. The long-ranged forces of the Born charges are left out in this cell, where the filled and empty levels at that k-point, which may be a defect's, lie within 0.5 eV, and the levels there are smeared by 0.05 eV. A mode's diffusivity sums its couplings to the others by the heat flux, and we gave that sum's delta function a Gaussian's standard deviation of 3.4 meV, which is four spacings of the lower half of the modes. The modes have Bose–Einstein statistics, and the structure is frozen at every temperature. Anharmonicity, the long free paths of sound waves, any electrons' heat and a film's interfaces are left out.", "known_error": "It failed its check, and can read far too low. For 17 films of silicon nitride, silicon and carbon at room temperature, it gave a median 0.7 of the measured value, and 0.4 to 1.0 for eight in ten. It told them apart no better than one constant does. Hydrogenated silicon came out at a third of the measured value, and a bulk diamond-like carbon at under a tenth. Three carbon films read 0.8 to 1.5 at room temperature, and 0.4 to 0.9 at 100 K.", "cautions": ["Some of these results are doubtful; see the notes after them."], "at_300_k_w_per_m_k": 2.63, "along_x_y_and_z_at_300_k_w_per_m_k": [2.63, 2.4, 2.88], "by_temperature_w_per_m_k": {"100 K": 0.478, "150 K": 1.0, "200 K": 1.57, "250 K": 2.13, "300 K": 2.63, "400 K": 3.45, "500 K": 4.02, "600 K": 4.42}, "notes_on_the_results": {"cautions": ["In this cell, halving or doubling the Gaussian changes the value at 300 K by 22%.", "In this cell, halving or doubling the Gaussian changes the value at 100 K by 61%."]}}, "run_times": ["r²SCAN+rVV10 relaxation, perturbation theory and Allen–Feldman sums in our DFT code (108 atoms): 263 s on 16 vCPUs (AMD EPYC)."]}